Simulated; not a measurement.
{"formula": "Sr3LaP3", "space_group": "P2_13", "property": "Seebeck coefficient against doping and temperature", "of": {"carriers": "electrons"}, "method": {"name": "Boltzmann equation at a constant relaxation time, on HSE06's bands with spin–orbit coupling, as our own script fitted them to its levels and r²SCAN's", "program": "The DFT code and BoltzTraP2 26.3.1", "known_error": "In our only tests with gaps over 1 eV in r²SCAN, on three oxides and TiCoSb, whose gaps reach 2.2 eV, it fell short of all 14 measured coefficients, typically by a third. Our checks add no k-points between the lines that a note describes, so a value can occasionally be off by several times what they show, above all where many bands cross near an edge, as in a supercell."}, "notes": ["Each mass is that of one parabolic band with as many electrons and the same conductivity or Seebeck coefficient.", "While one sign of carrier conducts, the coefficient depends on how the relaxation time changes with energy, and not on its length. The second set of values has scattering in proportion to the density of states, which in doped crystals missed measurements by more, nearly always falling short, and sometimes had the wrong sign.", "Doping only moves the Fermi level in the static crystal's bands, which is crude at 10²¹ per cm³. Phonon drag and polarons are left out, and whether the crystal can be so doped or so heated isn't calculated.", "The remaining notes are on the crystal's structure and ground state.", "The gap in r²SCAN+rVV10 is typically 20 to 30% too narrow, by our tests."], "caution": "Some of these results are doubtful; see the notes after them.", "structure": {"cell": {"a": 9.18}, "sites": [["Sr", "4a", 0.0658, 0.0658, 0.0658], ["Sr", "4a", 0.5692, 0.5692, 0.5692], ["Sr", "4a", 0.8138, 0.8138, 0.8138], ["La", "4a", 0.3126, 0.3126, 0.3126], ["P", "12b", 0.0079, 0.2505, 0.3783]], "relaxed_in": "r²SCAN+rVV10", "starting_structure": "a guess, made by putting other elements into another crystal's structure, and relaxing or resizing it with learned potentials"}, "values": {"net_doping_per_cm3": [1e+18, 1e+19, 1e+20, 1e+21], "seebeck_coefficient_microvolt_per_K": {"300 K": [-590, -393, -210, -96], "600 K": [-712, -514, -320, -147], "900 K": [-763, -565, -368, -178]}, "seebeck_coefficient_with_scattering_by_density_of_states_microvolt_per_K": {"300 K": [-502, -306, -124, -39], "600 K": [-625, -427, -235, -88], "900 K": [-693, -496, -300, -125]}, "conductivity_over_relaxation_time_1e18_per_ohm_m_s": {"300 K": [0.025, 0.25, 2.2, 14], "600 K": [0.016, 0.16, 1.6, 13], "900 K": [0.013, 0.13, 1.2, 11]}, "undoped_seebeck_coefficient_microvolt_per_K": {"900 K": 547}, "undoped_seebeck_coefficient_with_scattering_by_density_of_states_microvolt_per_K": {"900 K": 937}, "undoped_conductivity_over_relaxation_time_1e18_per_ohm_m_s": {"900 K": 0.00014}, "undoped_carriers_of_each_sign_per_cm3": {"900 K": 2600000000000000.0}, "fermi_level_above_the_conduction_band_bottom_eV": {"300 K": [-0.11, -0.05, 0.02, 0.11], "600 K": [-0.3, -0.18, -0.06, 0.09], "900 K": [-0.51, -0.33, -0.15, 0.05]}, "conductivity_mass_in_electron_masses": {"300 K": [1.1, 1.1, 1.3, 2.0], "600 K": [1.7, 1.8, 1.8, 2.2], "900 K": [2.2, 2.2, 2.3, 2.6]}, "seebeck_mass_in_electron_masses": {"300 K": [2.1, 2.1, 2.3, 3.4], "600 K": [2.7, 2.7, 2.8, 3.0], "900 K": [2.7, 2.7, 2.7, 2.6]}, "highest_power_factor_over_relaxation_time_1e10_W_per_m_K2_s": {"300 K": 13, "600 K": 28, "900 K": 34}, "doping_at_that_power_factor_per_cm3": {"300 K": 1e+21, "600 K": 8e+20, "900 K": 1e+21}, "seebeck_coefficient_at_that_power_factor_microvolt_per_K": {"300 K": -96, "600 K": -161, "900 K": -181}, "with_a_coefficient_of_at_least_100_microvolt_per_K": {"highest_power_factor_over_relaxation_time_1e10_W_per_m_K2_s": {"300 K": 13}, "doping_at_that_power_factor_per_cm3": {"300 K": 9e+20}, "seebeck_coefficient_at_that_power_factor_microvolt_per_K": {"300 K": -100}}, "gap_of_these_bands_eV": 1.8}, "ground_state": {"method": "r²SCAN+rVV10", "program": "dft", "energy_above_hull_meV_per_atom": 7, "magnetic_order": "none"}, "notes_on_the_results": {"notes": ["The bands are r²SCAN's, corrected by a fit to HSE06's own levels at 33 k-points. Near the edges the fit misses a point that is left out of it by about 3 meV, on average.", "The bands have a gap of 1.80 eV, against a gap of 1.50 eV in r²SCAN with spin–orbit coupling. HSE06 places f bands only roughly, so these results would be unreliable if the narrow f bands of La lay near a band edge, which this calculation doesn't tell.", "Within 0.3 eV of their bottom, the conduction bands have minima at Γ (one valley, shared by 2 bands), at X (3 valleys, 0.09 eV higher) and at Γ (one valley, in one spin–orbit branch, 0.22 eV higher). Valleys with a barrier of under 15 meV between them count as one. Where the coupling parts the spins, a valley that is named for a point may lie beside it. Where two bands cross, the interpolation can make the crossing look like a valley.", "The sums count the calculated bands' states within 1.2 eV of the band edges, with BoltzTraP2's limit on the Fermi function's argument (fd._FD_XMAX) set to 60. For the second set, our script finds the mean squared velocity at each energy in bins of 0.005 meV, on up to eight randomly shifted k-meshes.", "BoltzTraP2 interpolated the bands from 130 k-points that symmetry leaves distinct, and misses further points near the edges by about 1 meV. The crystal's lattice planes lie up to 9.2 Å apart, so each k-point near a band edge was put on a line of 12 across the zone, at right angles to those planes. As a check, the sums were repeated with lines of half as many, with other random shifts. That changes the given tables of Seebeck coefficients and conductivities by 2% or less, with a coefficient's size taken as at least 86 μV/K and at most 500.", "The undoped values hang on the gap, and the coefficient above all on the assumption that electrons and holes have the same relaxation time. At 900 K they hold only for a perfect crystal, since a real one's defects can outnumber so few carriers. At 300 and 600 K so few carriers cross the gap that they aren't given.", "The highest power factor is sought among the dopings of 10¹⁷ to 10²¹ per cm³ that give the coefficient the carriers' own sign, and leave the Fermi level within 0.5 eV of the gap. At 300 K it is still rising at one of those limits. At 300 K its coefficient is under 100 μV/K in size, so the carriers' own conduction of heat would leave a poor thermoelectric.", "The remaining notes are on the crystal's structure and ground state.", "The crystal lies 7 meV per atom above another structure of this formula, one from our own calculations in space group R3c."]}, "run_times": {"this_property": ["r²SCAN single point, 2 runs (28 atoms): 17 s (3×3×3 k-mesh) and 32 s (54 k-points) on 4 vCPUs (AMD EPYC).", "r²SCAN single point with band energies (28 atoms, 3×3×3 k-mesh, bands at 31 k-points): 30 s on 16 vCPUs (AMD EPYC).", "r²SCAN single point with band energies (28 atoms, 3×3×3 k-mesh, bands at 3 k-points): 28 s on 4 vCPUs (AMD EPYC).", "r²SCAN+SOC single point with band energies, 5 runs (28 atoms, 3×3×3 k-mesh): from 27 s (bands at 4 k-points) to 2.3 min (bands at 37 k-points) on 16 vCPUs (Intel Xeon), summing to 5.6 min.", "Gaussian-process model of a hybrid's correction to the bands, 3 runs: 1 to 3 s each on 4 vCPUs (Intel Xeon), summing to 7 s.", "HSE06+SOC single point with band energies, 5 runs (28 atoms, 2×2×2 k-mesh, light settings): from 4.8 min to 8.8 min (both of those: bands at 6 k-points) on 32 vCPUs (Intel Xeon), summing to 36 min.", "r²SCAN+SOC single point with band energies, 2 runs (28 atoms, 3×3×3 k-mesh, bands at 50 k-points): 2.9 min each on 16 vCPUs (Intel Xeon).", "BoltzTraP2, band interpolation and Boltzmann transport, 2 runs (28 atoms, 60 bands): 16 s (130 irreducible k-points) and 24 s (76 irreducible k-points) on 4 vCPUs (AMD EPYC).", "BoltzTraP2, band interpolation and search for valleys (28 atoms, 60 bands, 36 irreducible k-points): 3 s on 4 vCPUs (AMD EPYC).", "Together these used 22 vCPU-hours."]}}